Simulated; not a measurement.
{"formula": "Mg16TaAl12", "space_group": "I-43m", "property": "plasma frequency and Fermi velocity", "method": {"name": "r²SCAN", "program": "The DFT code and BoltzTraP2 26.3.1", "known_error": "In our tests on 28 metals, its plasma frequencies missed the measured ones by 13% in the median and were mostly too high, most of all in the magnets Fe and FeSn, at 1.7 and 2.6 times the measured."}, "notes": ["BoltzTraP2 interpolated the bands from 752 irreducible k-points. The sums over the Fermi surface are at 300 K, without spin–orbit coupling. The plasma frequency is Drude's, unscreened. All electrons are taken to have one mean free path λ, which isn't calculated. Correlations that make electrons heavier are left out."], "caution": "The crystal's structure or ground state is in some doubt; see the notes after the results.", "values": {"plasma_frequency_eV": 3.23, "rms_fermi_velocity_1e5_m_per_s": 3.96, "resistivity_times_mean_free_path_1e-16_ohm_m2": 21.5}, "structure": {"cell": {"a": 10.366}, "sites": [["Mg", "8c", 0.1715, 0.1715, 0.1715], ["Mg", "24g", 0.1432, 0.1432, 0.46], ["Ta", "2a", 0, 0, 0], ["Al", "24g", 0.0889, 0.0889, 0.7275]], "relaxed_in": "r²SCAN", "starting_structure": "a calculated one from the Alexandria database"}, "ground_state": {"method": "r²SCAN", "program": "dft", "energy_above_hull_meV_per_atom": 69, "magnetic_order": "none"}, "notes_on_the_results": {"notes": ["On their own k-mesh, these sums have 0.49 states per eV and atom at the Fermi level.", "The remaining notes are on the crystal's structure and ground state.", "Learned potentials relaxed some other structures of this formula and put them higher, and DFT didn't calculate them, so one may still be lower."]}, "run_times": {"this_property": ["r²SCAN single point with band energies, 11 runs (29 atoms, 5×5×5 k-mesh): from 12 s (bands at 16 k-points) to 2.9 min (bands at 752 k-points) on 16 vCPUs (Intel Xeon), summing to 16 min.", "BoltzTraP2, band interpolation and Boltzmann transport, 6 runs (29 atoms, 10 bands): from 5 s (16 irreducible k-points) to 16 s (752 irreducible k-points) on 4 vCPUs (AMD EPYC), summing to 50 s.", "Together these used 4.2 vCPU-hours."]}}